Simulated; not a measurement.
{"formula": "RuMo2Te4", "space_group": "P-1", "property": "refractive index and optical absorption", "method": {"name": "r²SCAN with spin–orbit coupling, by independent particles, with the shift that would give HSE06's gap without the coupling, and without excitons, local fields or phonons", "program": "dft"}, "notes": ["Optical spectrum by independent particles, in the DFT code with r²SCAN and spin–orbit coupling, on the structure that r²SCAN+rVV10 relaxed, without excitons, local fields or phonons. Each transition is smeared by 0.1 eV, which limits how well an onset is placed.", "The remaining notes are on the crystal's structure and ground state.", "With spin–orbit coupling a gap in r²SCAN+rVV10 is usually too narrow, so it needn't be nearer the real one than the gap without."], "caution": "Some of these results are doubtful; see the notes after them.", "values": {"refractive_index_at_589_nm": null, "onset_of_direct_absorption_at_1_per_μm_eV": null}, "structure": {"cell": {"a": 7.039, "b": 7.047, "c": 7.169, "alpha": 92.97, "beta": 94.81, "gamma": 94.56}, "sites": [["Ru", "2i", 0.0475, 0.4089, 0.244], ["Mo", "2i", 0.0838, 0.7528, 0.4513], ["Mo", "2i", 0.2548, 0.4627, 0.5893], ["Te", "2i", 0.1213, 0.2847, 0.8891], ["Te", "2i", 0.2346, 0.1248, 0.3807], ["Te", "2i", 0.2874, 0.799, 0.7931], ["Te", "2i", 0.3765, 0.6261, 0.2684]], "relaxed_in": "r²SCAN+rVV10", "starting_structure": "a guess, made by putting other elements into another crystal's structure, and relaxing or resizing it with learned potentials"}, "ground_state": {"method": "r²SCAN+rVV10", "program": "dft", "energy_above_hull_meV_per_atom": 0, "magnetic_order": "none"}, "notes_on_the_results": {"notes": ["Since the unshifted direct gap with the coupling is so narrow, none of the figures in these notes is given as a value.", "Every transition is moved up by 0.23 eV, which without the coupling would make the least direct gap 0.44 eV, as in HSE06. The coupling narrows r²SCAN's least direct gap by 0.14 eV, to 0.06 eV, which the shift makes 0.29 eV. It narrows r²SCAN's band gap by 0.14 eV, and the same change turns the 0.39 eV in HSE06 into 0.25 eV.", "Averaged over polarisations, absorption reaches 1 per μm (10⁴ cm⁻¹) at 0.29 eV, which is 0.05 eV above the band gap of 0.25 eV, and 10 per μm at 0.94 eV. At 589 nm (2.10 eV) it is 38 per μm.", "Some polarisation reaches 1 per μm at 0.29 eV, and at 0.51 eV all of them do, a spread of 0.22 eV. The first polarisation lies at 43° from b and the last at 20° from a, 86° apart.", "Up to 7 eV, the mean ε₂, smoothed by 0.1 eV, has a peak of 18 at 3.5 eV.", "With the ions held, the mean permittivity is 30.85 in the static limit, for a long-wave index of 5.55 and a birefringence of 1.641. At 589 nm the mean refractive index is 4.25 (4.12 at 40° from a, 4.25 at 47° from c and 4.38 at 29° from b), with a birefringence of 0.258. That photon's energy lies above the direct gap, so the index there is the real part of a complex one, and can change fast with the wavelength. The mean index doesn't rise from 656 nm to 486, where it is 4.39 and 4.04, so it has no Abbe number.", "Sunlight (AM1.5G) offers 69.0 mA/cm² above the band gap of 0.25 eV, of which a film 500 nm thick on a mirror, with no reflection at its front, absorbs 68.8. With only the radiative loss of a perfect absorber with that gap, the film's efficiency would be 3.0%.", "Without the coupling, by the same functional and shift, absorption would reach 1 per μm at 0.44 eV, which is 0.05 eV above its band gap of 0.39 eV; the spread between polarisations would be 0.30 eV; at 589 nm the absorption would be 37 per μm and the index 4.25; the film's efficiency would be 9.0%.", "The shift exceeds the unshifted direct gap with the coupling, so the strength of the absorption near the edge is uncertain. With the coupling the unshifted direct gap is under 0.15 eV. In this sum one k-point at so narrow a gap stands for its whole cell of the mesh, or is missed, so the absorption near the edge and the permittivity can be out several times over.", "The remaining notes are on the crystal's structure and ground state.", "Learned potentials relaxed some other structures of this formula and put them higher, and DFT didn't calculate them, so one may still be lower.", "In r²SCAN+rVV10, a gap as narrow as this crystal's is often half the real one, or less.", "Spin–orbit coupling takes the ground state's density of states at the Fermi level from 0.00 to 0.02 per eV per atom."], "on_the_method": {"known_error": "Our tests don't cover a spectrum that fails its checks."}}, "run_times": {"this_property": ["r²SCAN single point (14 atoms, 36 k-points): 22 s on 4 vCPUs (AMD EPYC).", "r²SCAN single point (14 atoms, 120 k-points): 20 s on 16 vCPUs (AMD EPYC).", "r²SCAN single point with band energies, 2 runs (14 atoms, 80 k-points): 16 s (bands at 29 k-points) and 26 s (bands at 214 k-points) on 16 vCPUs (AMD EPYC).", "HSE06 single point with band energies, 2 runs (14 atoms, 48 k-points): 43 s (bands at 4 k-points) and 44 s (bands at 7 k-points) on 32 vCPUs (AMD EPYC).", "HSE06 single point (14 atoms, 48 k-points): 22 s on 32 vCPUs (AMD EPYC).", "r²SCAN+SOC single point with band energies (14 atoms, 48 k-points, with a search for the band edges over many further k-points): 41 s on 16 vCPUs (AMD EPYC).", "r²SCAN+SOC ground state and band symmetries (14 atoms, 4×4×4 k-mesh): 3.7 min on 16 vCPUs (AMD EPYC).", "r²SCAN+SOC single point with independent-particle optics (14 atoms, 48 k-points, 384-point k-mesh for the optics, 406 bands): 13 min on 16 vCPUs (AMD EPYC).", "r²SCAN single point with independent-particle optics, 2 runs (14 atoms, 203 bands): 62 s (90 k-points, k·p interpolation between the k-points) and 75 s (48 k-points, 384-point k-mesh for the optics) on 16 vCPUs (AMD EPYC).", "Together these used 6.6 vCPU-hours."]}}